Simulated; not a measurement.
{"formula": "C24H16Cl4Hg2N6", "space_group": "P-1", "property": "electric field gradients and quadrupole couplings", "method": {"name": "r²SCAN+rVV10", "program": "dft", "known_error": "These runs use's own PAW data, which differ from the ground state's."}, "notes": ["The gradients are for atoms at rest. Vzz is the tensor's principal value of largest size. A coupling is the size of eQVzz/h, for the isotope's tabulated quadrupole moment Q (Stone, IAEA, INDC(NDS)-0833, 2021). A site's number counts its element's sites in the structure's order.", "Spin–orbit coupling is left out, which can move the gradients at and beside Hg. In our tests it moved some heavy elements' by next to nothing, and Bi's in Bi₂Se₃ by over half.", "We haven't compared a gradient at Hg with measurement, so the known error doesn't cover it.", "Our tests had no ²H, and no ¹⁴N in a molecule. Where water or a CH₃, NH₃ or NH₄ group turns, a measured coupling is an average, and can be far smaller.", "The remaining notes are on the crystal's structure and ground state.", "In a crystal of molecules, the gap in r²SCAN+rVV10 was typically 35 to 45% narrower than by G₀W₀ in our tests."], "caution": "The crystal's structure or ground state is in some doubt; see the notes after the results.", "values": {"sites": {"Hg": {"Vzz_1e21_V_per_m2": -35.3, "asymmetry": 0.26, "Vzz_axis": "towards a neighbouring Cl", "isotope": "201Hg", "quadrupole_coupling_size_MHz": 331, "highest_NQR_line_MHz": 167}, "C1": {"Vzz_1e21_V_per_m2": 2.79, "asymmetry": 0.47}, "C2": {"Vzz_1e21_V_per_m2": 2.66, "asymmetry": 0.49}, "C3": {"Vzz_1e21_V_per_m2": 2.33, "asymmetry": 0.65}, "C4": {"Vzz_1e21_V_per_m2": 3.26, "asymmetry": 0.18}, "C5": {"Vzz_1e21_V_per_m2": 4.16, "asymmetry": 0.04}, "C6": {"Vzz_1e21_V_per_m2": 3.52, "asymmetry": 0.65}, "C7": {"Vzz_1e21_V_per_m2": 2.39, "asymmetry": 0.65}, "C8": {"Vzz_1e21_V_per_m2": 3.51, "asymmetry": 0.03}, "C9": {"Vzz_1e21_V_per_m2": 3.95, "asymmetry": 0.08}, "C10": {"Vzz_1e21_V_per_m2": 3.42, "asymmetry": 0.56}, "C11": {"Vzz_1e21_V_per_m2": 3.57, "asymmetry": 0.04}, "C12": {"Vzz_1e21_V_per_m2": 3.43, "asymmetry": 0.17}, "N1": {"Vzz_1e21_V_per_m2": -9.71, "asymmetry": 0.36, "isotope": "14N", "quadrupole_coupling_size_MHz": 4.8, "highest_NQR_line_MHz": 4.03}, "N2": {"Vzz_1e21_V_per_m2": -8.29, "asymmetry": 0.26, "isotope": "14N", "quadrupole_coupling_size_MHz": 4.1, "highest_NQR_line_MHz": 3.34}, "N3": {"Vzz_1e21_V_per_m2": -8.66, "asymmetry": 0.27, "isotope": "14N", "quadrupole_coupling_size_MHz": 4.28, "highest_NQR_line_MHz": 3.49}, "H1": {"Vzz_1e21_V_per_m2": 2.6, "asymmetry": 0.06, "isotope": "2H", "quadrupole_coupling_size_MHz": 0.18, "highest_NQR_line_MHz": 0.138}, "H2": {"Vzz_1e21_V_per_m2": 2.66, "asymmetry": 0.04, "isotope": "2H", "quadrupole_coupling_size_MHz": 0.183, "highest_NQR_line_MHz": 0.14}, "H3": {"Vzz_1e21_V_per_m2": 2.72, "asymmetry": 0.04, "isotope": "2H", "quadrupole_coupling_size_MHz": 0.188, "highest_NQR_line_MHz": 0.143}, "H4": {"Vzz_1e21_V_per_m2": 2.61, "asymmetry": 0.08, "isotope": "2H", "quadrupole_coupling_size_MHz": 0.181, "highest_NQR_line_MHz": 0.139}, "H5": {"Vzz_1e21_V_per_m2": 2.65, "asymmetry": 0.05, "isotope": "2H", "quadrupole_coupling_size_MHz": 0.183, "highest_NQR_line_MHz": 0.139}, "H6": {"Vzz_1e21_V_per_m2": 2.75, "asymmetry": 0.07, "isotope": "2H", "quadrupole_coupling_size_MHz": 0.19, "highest_NQR_line_MHz": 0.146}, "H7": {"Vzz_1e21_V_per_m2": 2.69, "asymmetry": 0.07, "isotope": "2H", "quadrupole_coupling_size_MHz": 0.186, "highest_NQR_line_MHz": 0.143}, "H8": {"Vzz_1e21_V_per_m2": 2.68, "asymmetry": 0.07, "isotope": "2H", "quadrupole_coupling_size_MHz": 0.185, "highest_NQR_line_MHz": 0.142}, "Cl1": {"Vzz_1e21_V_per_m2": 17.4, "asymmetry": 0.16, "isotope": "35Cl", "quadrupole_coupling_size_MHz": 34.4, "highest_NQR_line_MHz": 17.3}, "Cl2": {"Vzz_1e21_V_per_m2": 20.2, "asymmetry": 0.13, "isotope": "35Cl", "quadrupole_coupling_size_MHz": 39.9, "highest_NQR_line_MHz": 20.0}}}, "structure": {"cell": {"a": 6.857, "b": 9.273, "c": 10.656, "alpha": 110.76, "beta": 98.76, "gamma": 101.59}, "sites": [["Hg", "2i", -0.0049, 0.4056, 0.2852], ["C", "2i", 0.1071, 0.0505, 0.1328], ["C", "2i", 0.1493, 0.9285, 0.0247], ["C", "2i", 0.1973, 0.1044, 0.2831], ["C", "2i", 0.2078, 0.9932, 0.3421], ["C", "2i", 0.2803, 1.0494, 0.4845], ["C", "2i", 0.3261, 0.3156, 0.4945], ["C", "2i", 0.3228, 0.8572, 0.0377], ["C", "2i", 0.3454, 0.2138, 0.5617], ["C", "2i", 0.3429, 0.1361, 0.8504], ["C", "2i", 0.4652, 0.6538, 0.9351], ["C", "2i", 0.3583, 0.2803, 0.9572], ["C", "2i", 0.4981, 0.9354, 0.1464], ["N", "2i", 0.0368, 0.8815, 0.8965], ["N", "2i", 0.2497, 0.2627, 0.3584], ["N", "2i", 0.31, 0.7194, 0.9329], ["H", "2i", 0.1604, 0.8654, 0.2788], ["H", "2i", 0.286, 0.9644, 0.5325], ["H", "2i", 0.2074, 0.0767, 0.7652], ["H", "2i", 0.3704, 0.4448, 0.5514], ["H", "2i", 0.2377, 0.3405, 0.9602], ["H", "2i", 0.4121, 0.2637, 0.672], ["H", "2i", 0.4494, 0.5436, 0.8472], ["H", "2i", 0.5156, 0.052, 0.2259], ["Cl", "2i", 0.207, 0.6904, 0.5791], ["Cl", "2i", 0.17, 0.5734, 0.189]], "relaxed_in": "r²SCAN+rVV10", "starting_structure": "a measured one from the Crystallography Open Database"}, "ground_state": {"method": "r²SCAN+rVV10", "program": "dft", "energy_above_hull_meV_per_atom": 281, "magnetic_order": "none"}, "notes_on_the_results": {"notes": ["The remaining notes are on the crystal's structure and ground state.", "The crystal's relaxation moved far from the starting structure.", "Its volume ends 6% smaller than in the measured structure from which it began. The calculation leaves out thermal and zero-point expansion."]}, "run_times": {"this_property": ["r²SCAN+rVV10 single point with electric field gradients (52 atoms, 80 k-points): 2.1 min on 4 vCPUs (Intel Xeon)."]}}